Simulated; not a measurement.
{"material": "rutile TiO₂ with 1 Al for Ti and 1 interstitial H in 8 formula units, in the lowest arrangement found, as a (110) film clamped to the lattice of IrO₂", "wanted": "its permittivity, soft modes and gap, as a capacitor's dielectric", "series": ["rutile TiO₂ with 1 Al for Ti in 8 formula units, made neutral, in the lowest arrangement found, as a (110) film clamped to the lattice of IrO₂: what makes it neutral changes", "rutile TiO₂ with 1 Al for Ti and 1 interstitial H in 8 formula units, in the lowest arrangement found, as a (110) film clamped to the lattice of an electrode: the electrode changes", "rutile TiO₂ with 1 Al for Ti and 1 interstitial H in 8 formula units, in the lowest arrangement found, as a (hkl) film clamped to the lattice of IrO₂: the film's plane changes"], "method": "Plane-wave PAW DFT in VASP 6.6.1 (a patched build, r10), at 0 K and without spin, in a neutral periodic cell, Ti₇AlHO₁₆. It has a cutoff of 600 eV, mostly the GW potentials, a correction for Pulay stress, and 16 k-points, moved a quarter of a step off Γ. The learned potential PET-MAD relaxed all 5 distinct arrangements of the added and missing atoms, and the film keeps the stress-free cell's. It then searched for distortions from 33 shaken starts, and PBEsol relaxed its lowest minimum. The arrangements had two searches, of which the second and longer favoured symmetric ones, and replaced the first only if PBEsol put it 3 meV per formula unit lower. Each functional relaxed the atoms and the lattice itself, and went on downhill wherever a vibration at Γ was unstable, alone or with a strain, whose stiffness was taken from the learned potential. So only distortions with this cell's period were tried. The film is a bulk cell with no surfaces, which can stretch and shear out of its plane. Its strain is counted from the stress-free cell's lattice in the same functional, with the shear that its dopants' order gives it, and is positive in tension. The electrode gives only its lattice, which is relaxed in that functional without spin. The misfit is between the two crystals' lattices, each averaged to its ideal phase's symmetry. Force constants are by central differences: along all 72 directions in PBEsol, and along the soft and polar ones (14 in r²SCAN+rVV10 and 13 in the LDA) in the others, with PBEsol's between the rest. Optical permittivities and Born charges are by perturbation theory, which VASP doesn't have for meta-GGAs. So each permittivity that is labelled r²SCAN+rVV10 has that functional's structure and forces, but PBEsol's optical part and Born charges on that structure. For fields of 1 MV/cm, the atoms are relaxed at fixed strain under the field's forces on their zero-field Born charges, with the symmetry that the field leaves. Gaps are on a finer mesh through Γ. A hybrid's is for the r²SCAN+rVV10 structure, as PBEsol's gap there plus the hybrid's change from it on a coarse mesh. The dielectric-dependent hybrid is PBE0 with its share of exact exchange set to 1 over PBEsol's mean optical permittivity there.", "definitions": "Permittivities are relative and at fixed strain, for one domain with classical ions at 0 K, and have no part from moving walls, hopping defects or carriers. a, b and c are the conventional axes of the ideal rutile structure, as this cell deforms them. Where it shears them, values along a, b and c are along the three perpendicular directions that lie nearest to them. A mean is a third of the trace. A numerical range is for every force constant being 0.1 eV/Å² stiffer or softer, and a permittivity is given as over a value where a direction that carries a dipole is too flat to resolve. The permittivity between two fields is the change in electric displacement over the change in field, each applied to the relaxed cell. An axis's soft mode is the lowest transverse vibration that gives at least a tenth of the ions' permittivity along it, or else the one that gives most. Where several give about a tenth, a slight change in the forces can change which that is. Even with no strain, a film's plane can split equal vibrations, and so their share. A negative frequency is an imaginary one. A polar distortion is one that allows a polarisation which the ions on their ideal sites wouldn't, and may be only a dopant's off-centring. Shifts are from the nearest ideal sites, less the anions' mean shift. Their polarisation has no part from the electrons, and includes that of the atoms that move around a dopant or vacancy, which isn't ferroelectricity. Space groups hold within 0.012 Å, and coordinations are Hoppe's effective ones. A cell's framework is the bonds of the cations on Ti's sites, up to 1.3 times each one's mean length. The cell counts as its phase while it keeps most of the ideal framework's bonds, gains few others, and keeps roughly its shape, so it may be tilted, distorted, or rebuilt around a dopant.", "known_errors": ["Against measurements, where the first method is judged by marks that were set beforehand. In these checks alone, a cell with any polar distortion counts as having a 1/ε of 0, since none of the measured crystals is ferroelectric.", "1/ε of rutile, anatase, SnO₂ and GeO₂ at room temperature, in r²SCAN+rVV10, PBEsol and the LDA: 7 values are off by a mean 27%, 31% and 21%, or with signs −23%, −31% and −19% (mark 20%). That misses.", "1/ε of rutile, titanates and BaZrO₃ under 50 K, in r²SCAN+rVV10, PBEsol and the LDA: 6 values are off by a mean 32%, 49% and 31%, or with signs −27%, −49% and −2.7% (mark 20%). That misses.", "1/ε between undoped oxides or their axes, in r²SCAN+rVV10, PBEsol and the LDA: 20 changes are off by 23%, 24% and 26% of their mean size (mark 50%); the sign is right in 20, 20 and 20 of 20 (mark 80%). That passes. Scored again afterwards, with each polar cell's own permittivity: 20 changes are off by 24%, 26% and 26% of their mean size; the sign is right in 20, 19 and 20 of 20.", "1/ε with doping or alloying, in rutile, perovskites and MgO, where Al in rutile has only a sign, in r²SCAN+rVV10, PBEsol and the LDA: 7 changes are off by 132%, 122% and 136% of their mean size (mark 50%); the sign is right in 8, 5 and 7 of 10 (mark 80%). That misses. Scored again afterwards, with each polar cell's own permittivity: 7 changes are off by 62%, 72% and 63% of their mean size; the sign is right in 8, 6 and 7 of 10.", "Anatase's soft mode under strain, with no measurement on strained rutile, in r²SCAN+rVV10, PBEsol and the LDA: 3 changes are off by 113%, 121% and 62% of their mean size (mark 50%); the sign is right in 3, 3 and 3 of 3 (mark 100%). That misses.", "SrTiO₃'s permittivity between ±1 MV/cm at room temperature, from a fit that is probably extrapolated, and which of two directions in rutile a field lowers more, in r²SCAN+rVV10, PBEsol and the LDA: 1 value is off by 39%, 54% and 17%, or with signs 39%, 54% and 17% (mark 30%); the sign is right in 1, 1 and 1 of 1 (mark 100%). That misses.", "Undoped oxides' soft modes at room temperature, in r²SCAN+rVV10, PBEsol and the LDA: 11 values are off by a mean 17%, 27% and 15%, or with signs −14%, −27% and −9% (mark 15%). That misses.", "Lattice constants from rutile to RuO₂, IrO₂ and SnO₂, in r²SCAN+rVV10, PBEsol and the LDA: 6 changes are off by 10%, 17% and 16% of their mean size (mark 20%); the sign is right in 6, 6 and 6 of 6 (mark 100%). That passes.", "Undoped oxides' lattice constants at room temperature, in r²SCAN+rVV10, PBEsol and the LDA: 12 values are off by a mean 0.2%, 0.3% and 1.2%, or with signs −0.2%, −0.3% and −1.2% (mark 0.5%). That passes.", "Undoped oxides' optical permittivity, which for the first method is PBEsol's on its structure, in r²SCAN+rVV10, PBEsol and the LDA: 7 values are off by a mean 15%, 16% and 15%, or with signs 15%, 16% and 15% (mark 10%). That misses.", "Undoped oxides' gaps, mostly optical ones, in HSE06, the dielectric-dependent hybrid, r²SCAN+rVV10, PBEsol and the LDA: 18 values are off by a mean 8%, 6%, 29%, 42% and 40%, or with signs −2.6%, 3.0%, −29%, −42% and −40% (mark 10%); 11 changes are off by 38%, 20%, 38%, 48% and 43% of their mean size (mark 50%); the sign is right in 10, 11, 10, 9 and 10 of 11 (mark 80%). That passes.", "Undoped rutile TiO₂ is much too soft here. Its permittivity in r²SCAN+rVV10 is about 270 along a and 440 along c, against a measured 90 and 167 at room temperature, and 115 and 251 at 4 K (Samara and Peercy). So it probably turns polar too readily with strain or dopants. In PBEsol even the stress-free crystal distorts, by its vibration at (½, ½, ¼), which the real one doesn't.", "A ferroelectric cell's permittivity is that of one frozen domain. So a dopant or strain that makes it more polar can lower it here, and yet raise it at room temperature, by bringing the Curie point nearer. No such permittivity has a check against measurements.", "A finer k-mesh moved a soft mode's force constant by up to 0.1 eV/Å² in rutile, anatase and SrTiO₃, which is about 3% of a permittivity of 100, and 30% of one of 1,000. Equivalent axes can differ by as much. Four cases were repeated whole on finer meshes, which moved their gaps by under 1%.", "In the first 63 repeats in Quantum ESPRESSO, with other potentials, PBEsol's 1/ε differed by a median 3%. Soft crystals differed more: KTaO₃'s permittivity was about 330 here and 2,500 there, and BaO's 109 and 75.", "A doped cell is one arrangement, and not an average over them. So the arrangement, and the cell's shape, can decide the sign of a change, and of a trend with the share.", "The learned potential slightly favours polar forms. Of the first 135 cells that were searched again from another seed, two ended lower, by 1 and 4 meV per formula unit. "], "doubts": ["Some of these results are doubtful; see the notes after them."], "static_permittivity_normal_to_the_film": {"r²SCAN+rVV10": 90.6, "PBEsol": 78.6, "LDA": 74.0}, "static_permittivity_along_a_b_c": {"r²SCAN+rVV10": [77.1, 68.0, 69.6], "PBEsol": [70.0, 59.0, 61.9], "LDA": [68.7, 58.2, 68.8]}, "mean_static_permittivity": {"r²SCAN+rVV10": 71.6, "PBEsol": 63.7, "LDA": 65.3}, "principal_static_permittivities": {"r²SCAN+rVV10": [45.2, 77.0, 92.7], "PBEsol": [41.7, 65.9, 83.3], "LDA": [43.1, 69.3, 83.4]}, "optical_permittivity_along_a_b_c": {"PBEsol on the r²SCAN+rVV10 structure": [6.63, 6.53, 6.88], "PBEsol": [6.55, 6.44, 6.76], "LDA": [6.67, 6.55, 6.93]}, "normal to the film": {"static_permittivity's_numerical_range": {"r²SCAN+rVV10": [85.6, 96.9], "PBEsol": [74.7, 83.4], "LDA": [70.9, 77.7]}, "permittivity_between_fields_of_±1_MV_per_cm": {"r²SCAN+rVV10": 91.6, "PBEsol": 80.8, "LDA": 75.5}, "polarisation_gained_in_each_field_uC_per_cm2": {"r²SCAN+rVV10": [7.33, 8.72], "PBEsol": [6.55, 7.58], "LDA": [6.14, 7.05]}, "energy_stored_in_each_field_J_per_cm3": {"r²SCAN+rVV10": [3.56, 4.46], "PBEsol": [3.22, 3.91], "LDA": [3.02, 3.62]}}, "soft_mode_along_a_b_c_per_cm": {"r²SCAN+rVV10": [66, 66, 110], "PBEsol": [80, 140, 108], "LDA": [85, 143, 113]}, "its_share_of_the_ions'_permittivity": {"r²SCAN+rVV10": [0.1, 0.1, 0.22], "PBEsol": [0.17, 0.18, 0.14], "LDA": [0.17, 0.19, 0.14]}, "the_cell's_lowest_and_highest_optical_vibration_per_cm": {"PBEsol": [67, 3171]}, "gap_eV": {"r²SCAN+rVV10": 2.62, "PBEsol": 2.28, "LDA": 2.28, "HSE06": 3.81, "dielectric-dependent hybrid": 3.61}, "dielectric-dependent_hybrid's_share_of_exact_exchange": 0.15, "space_group": {"r²SCAN+rVV10": "P1, whose arrangement is itself polar", "PBEsol": "P1, whose arrangement is itself polar", "LDA": "P1, whose arrangement is itself polar"}, "a_b_c_A": {"r²SCAN+rVV10": [4.517, 4.439, 3.161], "PBEsol": [4.524, 4.437, 3.154], "LDA": [4.488, 4.392, 3.14]}, "angles_deg": {"r²SCAN+rVV10": [89.9, 90.0, 89.1], "PBEsol": [89.9, 90.1, 89.0], "LDA": [89.9, 90.0, 89.3]}, "volume_per_formula_unit_A3": {"r²SCAN+rVV10": 31.68, "PBEsol": 31.66, "LDA": 30.93}, "mean_polar_shift_of_Ti_along_a_b_c_A": {"r²SCAN+rVV10": [0.021, -0.013, -0.188], "PBEsol": [0.026, -0.011, -0.205], "LDA": [0.028, -0.015, -0.185]}, "polarisation_of_the_ions'_shifts_by_formal_charges_uC_per_cm2": {"r²SCAN+rVV10": 33.6, "PBEsol": 37.1, "LDA": 34.0}, "as_a_film": {"normal_along_a_b_c": [0.7, 0.71, 0.0], "electrode's_a_c_A": {"r²SCAN+rVV10": [4.474, 3.161], "PBEsol": [4.472, 3.154], "LDA": [4.44, 3.14]}, "strain_of_a_c_that_sets_the_plane_percent": {"r²SCAN+rVV10": [-2.29, 7.42], "PBEsol": [-2.49, 7.48], "LDA": [-2.19, 7.76]}, "mean_stress_in_the_plane_GPa": {"r²SCAN+rVV10": 7.7, "PBEsol": 6.1, "LDA": 8.3}, "energy_over_the_stress-free_cell_meV_per_formula_unit": {"r²SCAN+rVV10": 151.3, "PBEsol": 138.4, "LDA": 159.7}}, "what_explains_them_in_r²SCAN+rVV10": {"by_element": {"Al": {"mean_bond_A": 1.933, "shortest_bond_A": 1.877, "coordination": 5.9, "largest_shift_A": 0.04, "mean_PBEsol_born_charge_along_a_b_c_e": [3.58, 3.66, 3.82]}, "Ti": {"mean_bond_A": 1.931, "shortest_bond_A": 1.806, "coordination": 5.1, "largest_shift_A": 0.28, "mean_PBEsol_born_charge_along_a_b_c_e": [5.95, 5.82, 6.15]}, "O": {"largest_shift_A": 0.22, "mean_PBEsol_born_charge_along_a_b_c_e": [-2.87, -2.82, -2.96]}, "H": {"mean_bond_A": 0.981, "shortest_bond_A": 0.981, "coordination": 1.0, "largest_shift_A": 0.24, "mean_PBEsol_born_charge_along_a_b_c_e": [0.6, 0.7, 0.47]}}, "framework's_bonds": {"ideal": 48, "lost": 0, "new": 0}, "valence_edge": {"over_the_mean_potential_at_the_oxygen_cores_eV": 122.62, "elements'_shares": {"O": 0.99}}, "conduction_edge": {"over_the_mean_potential_at_the_oxygen_cores_eV": 125.24, "elements'_shares": {"Ti": 0.95, "O": 0.05}}}, "changes": {"from": "rutile TiO₂ with 1 Al for Ti and 1 interstitial H in 8 formula units, in the lowest arrangement found, as a (110) film at 0% biaxial strain", "1000 over the static permittivity normal to the film": {"r²SCAN+rVV10": 0.0, "PBEsol": 2.3, "LDA": 7.0, "methods_agree_on_the_sign": "too close to tell"}, "1000 over the mean static permittivity": {"r²SCAN+rVV10": 3.7, "PBEsol": 7.4, "LDA": 6.9, "methods_agree_on_the_sign": "yes"}, "the permittivity between fields of ±1 MV/cm normal to the film": {"r²SCAN+rVV10": -45.4, "PBEsol": -70.2, "LDA": -41.5, "methods_agree_on_the_sign": "yes"}, "the gap, in eV": {"r²SCAN+rVV10": 0.11, "PBEsol": 0.13, "LDA": 0.13, "HSE06": 0.09, "dielectric-dependent hybrid": 0.12, "methods_agree_on_the_sign": "yes"}}, "r²SCAN+rVV10_structure": {"cell_A": [[4.533, 4.491, 0.0], [4.5, -4.386, -0.004], [-4.518, -0.06, -6.319]], "fractional_positions": {"Al": "0.3691 0.8746 0.7464", "Ti": "0.1436 0.6523 0.2766; 0.8826 0.3967 0.7726; 0.2556 0.2696 0.5272; 0.6278 0.1286 0.2774; 0.0374 0.0310 0.0179; 0.7620 0.7706 0.5181; 0.4991 0.4812 0.0122", "O": "0.3808 0.1758 0.7519; 0.3556 0.5705 0.7347; 0.0553 0.7649 0.5000; 0.4459 0.7531 0.5013; 0.1184 0.3271 0.2451; 0.1260 0.9257 0.2351; 0.1909 0.4924 0.9959; 0.8693 0.0732 0.7489; 0.8783 0.6706 0.7333; 0.5486 0.2493 0.4968; 0.9399 0.2333 0.4902; 0.6290 0.4164 0.2405; 0.3051 0.0019 0.9886; 0.6912 0.9586 0.9779; 0.6131 0.8121 0.2421; 0.7907 0.5153 0.9886", "H": "0.7128 0.8051 0.9810"}}, "notes_on_the_results": {"doubts": ["In r²SCAN+rVV10, PBEsol and the LDA the cell is polar, so its permittivity may be a frozen ferroelectric's, and far from that at room temperature."]}, "run_times": ["a search with the learned potential PET-MAD, 3 runs (12 to 25 atoms): 35 to 136 s each on 16 vCPUs (AMD EPYC).", "a search with the learned potential PET-MAD (25 atoms): 141 s on 32 vCPUs (AMD EPYC).", "PBEsol relaxation in VASP, 9 runs (12 to 25 atoms): 210 to 385 s each on 16 vCPUs (AMD EPYC, Intel Xeon).", "PBEsol forces on displaced atoms in VASP, 24 runs (25 atoms): 675 to 1,302 s each on 16 vCPUs (AMD EPYC, Intel Xeon).", "r²SCAN+rVV10 relaxation in VASP, 4 runs (12 to 25 atoms): 872 to 1,240 s each on 16 vCPUs (AMD EPYC, Intel Xeon).", "PBEsol permittivity and Born charges by perturbation theory in VASP, 3 runs (25 atoms): 944 to 1,041 s each on 16 vCPUs (AMD EPYC).", "r²SCAN+rVV10 forces on displaced atoms in VASP, 16 runs (25 atoms): 621 to 1,125 s each on 16 vCPUs (AMD EPYC, Intel Xeon).", "r²SCAN+rVV10 relaxation under constant forces in VASP, 4 runs (25 atoms): 835 to 1,606 s each on 16 vCPUs (AMD EPYC).", "r²SCAN+rVV10 levels on a fine mesh in VASP (25 atoms): 594 s on 16 vCPUs (AMD EPYC).", "PBEsol relaxation under constant forces in VASP, 2 runs (25 atoms): 268 to 445 s each on 16 vCPUs (AMD EPYC).", "PBEsol levels on a fine mesh in VASP, 3 runs (25 atoms): 139 to 291 s each on 16 vCPUs (AMD EPYC, Intel Xeon).", "LDA relaxation in VASP, 3 runs (12 to 25 atoms): 234 to 602 s each on 16 vCPUs (AMD EPYC).", "LDA forces on displaced atoms in VASP, 7 runs (25 atoms): 462 to 692 s each on 16 vCPUs (AMD EPYC, Intel Xeon).", "LDA permittivity and Born charges by perturbation theory in VASP (25 atoms): 708 s on 16 vCPUs (AMD EPYC).", "LDA relaxation under constant forces in VASP, 2 runs (25 atoms): 198 to 406 s each on 16 vCPUs (AMD EPYC, Intel Xeon).", "LDA levels on a fine mesh in VASP (25 atoms): 230 s on 16 vCPUs (AMD EPYC).", "HSE06 single point in VASP, 2 runs (25 atoms): 458 to 491 s each on 32 vCPUs (Intel Xeon).", "dielectric-dependent hybrid single point in VASP (25 atoms): 409 s on 32 vCPUs (AMD EPYC)."]}